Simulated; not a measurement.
{"formula": "ZnMn2(PO4)2", "space_group": "C2/c", "property": "magnetic ground state among collinear orders", "method": {"name": "r²SCAN+U (U = 1.7 eV on Mn)", "program": "dft", "known_error": "On oxides and halides with a U in our tests, it told rightly whether a magnet has a net moment or is an antiferromagnet in 158 of 184, missed measured ordered moments by 0.3 μB on average, and gave an order to 10 of 11 that really have none. Its competing phases and elements may have used any of our builds. Put on one zero, their energies agreed within 0.13 meV per atom in nine of ten, but about one magnetic run in fifty ended in another state."}, "notes": ["The moments are spins alone, and a site's is that within a sphere whose radius is about 0.4 of its atom's shortest bond.", "A label such as Mn1 counts that element's sites, in the structure's order.", "In our tests on oxides of divalent Mn or Ni, the gap in r²SCAN with a U was mostly too narrow, by up to 1.8 eV."], "caution": "Some of these results are doubtful; see the notes after them.", "values": {"magnetic_order": "antiferromagnetic", "kind_of_order_is_decided_in_this_method": true, "net_moment_μB_per_formula_unit": 0.0, "site_moments_μB": {"Mn1": [4.21, -4.21], "Mn2": [4.05, -4.05], "Mn3": [4.2, -4.2], "O3": [0.03, -0.03], "O8": [0.02, -0.02]}, "list_of_orders": [{"order": "the ground state's order (spins opposed in all of the Mn1–Mn3 pairs at 3.27 Å, all of the Mn2–Mn3 pairs at 3.39 Å and half of the Mn3–Mn3 pairs at 3.73 Å)", "energy_meV_per_magnetic_atom": -10.5}, {"order": "spins opposed in all of the Mn1–Mn3 pairs at 3.27 Å, all of the Mn2–Mn3 pairs at 3.39 Å and none of the Mn3–Mn3 pairs at 3.73 Å", "energy_meV_per_magnetic_atom": -9.6}, {"order": "spins opposed in all of the Mn1–Mn3 pairs at 3.27 Å, all of the Mn2–Mn3 pairs at 3.39 Å and all of the Mn3–Mn3 pairs at 3.73 Å", "energy_meV_per_magnetic_atom": -9.5}, {"order": "parallel spins", "energy_meV_per_magnetic_atom": 0}]}, "structure": {"cell": {"a": 15.92, "b": 4.918, "c": 17.08, "beta": 115.59}, "sites": [["Zn", "8f", 0.2374, 0.066, 0.1666], ["Mn", "4a", 0, 0, 0], ["Mn", "4e", 0, 0.6912, 0.25], ["Mn", "8f", 0.1358, 0.4272, 0.9631], ["P", "8f", 0.1013, 0.4717, 0.6329], ["P", "8f", 0.1565, 0.052, 0.3773], ["O", "8f", 0.0123, 0.4754, 0.6471], ["O", "8f", 0.0788, 0.35, 0.0519], ["O", "8f", 0.1049, 0.0387, 0.7839], ["O", "8f", 0.1019, -0.0084, 0.9326], ["O", "8f", 0.1221, 0.1799, 0.6124], ["O", "8f", 0.1838, 0.3568, 0.3841], ["O", "8f", 0.1872, 0.4094, 0.2104], ["O", "8f", 0.2446, 0.1313, 0.9186]], "relaxed_in": "r²SCAN+U (U = 1.7 eV on Mn)", "starting_structure": "a calculated one from the Materials Project"}, "ground_state": {"method": "r²SCAN+U", "program": "dft", "energy_above_hull_meV_per_atom": 42}, "notes_on_the_results": {"notes": ["By their coarse meshes of k-points, the list's energies can be several meV off.", "Spins are opposed in all of the Mn1–Mn3 pairs at 3.27 Å and in all of the Mn2–Mn3 pairs at 3.39 Å.", "This is the lowest state found from 41 collinear starts. The list's distances and energies, per Mn, are from rougher runs with fewer k-points, on the structure relaxed from parallel spins. With the full k-points, and relaxed only where that promised a gain, this state lies 10.5 meV per Mn below parallel spins. Relaxing this order promised next to no gain, so its structure is the one to which the parallel start relaxed. The list leaves out further states, from −8.4 up."]}}